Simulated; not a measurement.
{"formula": "NbFeCo", "space_group": "Imma", "property": "Bader charges", "method": {"name": "r²SCAN, with Bader's analysis of the density", "program": "our DFT code", "known_error": "In our tests on over 100 crystals, our DFT code's and VASP's mean charges of an element differed by 0.01 e in the median, and by about 0.3 e at most, in perchlorates, where our DFT code's match a calculation with all the electrons."}, "notes": ["A Bader charge is not an oxidation state: in a salt it's usually smaller, and in an alloy it also counts how the atoms share the space.", "Our own script averages the atoms' charges, and gives any maximum of the density on a bond between two like atoms of a non-metal or metalloid to those atoms.", "Electrons between the atoms, as in an electride, count as an atom's unless the density has a maximum there.", "The remaining notes are on the crystal's structure and ground state.", "r²SCAN puts the magnetic metals Cr, Fe and Co too low in energy beside many of their compounds, so one that has been made can seem unstable, most of all where that element is among its competing phases.", "r²SCAN can give a metal moments that are too large, or that the real one lacks, and can choose the wrong order."], "structure": {"cell": {"a": 4.889, "b": 4.918, "c": 6.72}, "sites": [["Nb", "4e", 0, 0.25, 0.6291], ["Fe", "4c", 0.25, 0.25, 0.25], ["Co", "4a", 0, 0, 0]], "relaxed_in": "r²SCAN", "starting_structure": "a calculated one from the Alexandria database"}, "values": {"mean_charges_e": {"Nb": 0.81, "Fe": -0.24, "Co": -0.58}, "mean_basin_volumes_Å3": {"Nb": 14.9, "Fe": 12.4, "Co": 13.0}}, "ground_state": {"method": "r²SCAN", "program": "our DFT code", "energy_above_hull_meV_per_atom": 93, "magnetic_order": "ferromagnetic"}, "run_times": {"this_property": ["Our DFT code, r²SCAN single point with Bader charges (6 atoms, 10×10×10 k-mesh, spin-polarised): 97 s on 4 vCPUs (AMD EPYC)."]}}